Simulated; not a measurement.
{"material": "amorphous SiO₂/largely crystalline HfO₂ with an oxide layer of 50% Dy and 50% Nb", "family": "dipole layers between amorphous silica and largely crystalline hafnia", "design": {"dopant": "Dy", "codopant": "Nb", "share": 50}, "added_cations_1e14_per_cm2": {"Dy": 3.63, "Nb": 3.63}, "method": "Learned potentials made this structure. NEP89 quenched the two films, and PET-MAD relaxed them, and then, with every mass set to 25 u, melted the middle of the stack at 5000 K, held it at 3200 K for 4.5 ps, cooled it to 1400 K in 9 ps and then to 100 K, and relaxed it. r²SCAN in our DFT code at 500 eV (PAW, Γ point, dipole correction) then relaxed it for up to 12 steps, towards 0.12 eV/Å. Atoms tagged 0 stayed where the potentials put them, and those tagged 2 moved as one body. The undoped stacks' and crystalline oxides' values were calculated beforehand in our DFT code, with the same PAW files. A threshold shift is the vacuum step of a blank, which is the same stack with a layer of HfO₂, less this stack's. The learned potential is poor for open 4f shells, so it melted Y in place of Dy, and only the DFT relaxation tells the two apart. There Dy is trivalent, with its 4f electrons held in the core, so their levels are left out of the gap.", "check_against_measurements": "This method missed its check: for six elements, differences between mean shifts were 0.32 V off, where 0.25 was allowed and predicting no change gives 0.44. That supports a large change's direction, and not its size. The other quantities are unchecked. Measured with Dy alone, in other stacks: about −0.25 V from a 1 nm cap, of which an unknown share reached the interface (Van Elshocht et al., Journal of Vacuum Science and Technology B 27, 209, 2009). No measured shift was compared for Nb.", "limits": "There is no silicon channel, gate metal or fixed charge, and the layer was put at the interface by hand. The potentials have no explicit long-range electrostatics. PET-MAD's energies favour large dipoles more than r²SCAN's do, so it probably exaggerates differences between layers. The slab's free faces can set its gap. The melt's height is fixed by an assumed volume for each oxide, which the added thickness mostly repeats.", "note": "This is one small glass. Its step scatters from glass to glass by 0.6 to 1.2 V, depending on the layer, so only the mean of many is a prediction. A state's shares are as our DFT code divides it among the atoms, and another division would give other shares.", "caution": "Some of these results are doubtful; see the notes after them.", "zero_of_the_shifts": "The blank only adds HfO₂ to HfO₂, which should shift nothing, yet its vacuum step lies 0.26 ± 0.05 V from that of the stack with no layer, for an unknown cause. So the zero of these shifts is unsure by about that much, and those from the blank were mostly more negative than the measured ones.", "threshold_shift_of_all_cells_V": {"mean": -0.308, "standard_error": 0.074, "cells": 126, "mean_from_the_stack_with_no_layer": -0.041}, "r2SCAN": {"vacuum_step_hafnia_less_silica_eV": -1.696, "slab_gap_eV": 3.241, "highest_filled_state_shares": {"Si": 0.0, "O": 0.94, "Hf": 0.04, "Nb": 0.01, "Dy": 0.02}, "lowest_empty_state_shares": {"Si": 0.0, "O": 0.31, "Hf": 0.03, "Nb": 0.65, "Dy": 0.01}, "threshold_shift_V": -0.17, "largest_force_left_eV_per_angstrom": 0.068, "dopants": {"Dy": {"effective_coordination_number": 5.24, "oxygen_bond_angstrom": 2.274, "share_of_its_oxygens_on_Si": 0.37, "share_of_its_oxygens_on_Hf": 0.47}, "Nb": {"effective_coordination_number": 5.12, "oxygen_bond_angstrom": 1.955, "share_of_its_oxygens_on_Si": 0.16, "share_of_its_oxygens_on_Hf": 0.58}}, "Si_O_Si_bridges": 43, "oxygens_on_one_Si": 10, "O_O_bonds": 0}, "structure_from_the_learned_potentials": {"cell_angstrom": [10.5, 10.5, 30.0], "elements": "Si O O O O Si O Si O O O O O O O O Si O O O O Si Si O Si Si Si Si O O O O O O O O O Si O O O Si Si O O O Si O Si Si Si Si O O Si O O O O O O O Si Si O O Si Si O Si O O O O O O O Hf O O O O O O Hf Hf Hf Hf Hf Hf Hf O O Hf Hf Hf Hf Hf Hf Hf Hf Hf Hf O O O O O Hf O O O Hf O O Hf O O O O O O O O O O O O O Hf O O Hf O O O O O Hf O O O O O Nb O O O Nb Nb Dy O O O Dy O Dy O O O O O O Dy Nb O O O", "tags": "000001100110010111111111100010001000000110111110011101001001010011111110221112121112121112222121111112212212211121221112221222122211222211122112111111111111111111111111", "positions_angstrom": [[9.438, 1.567, 7.541], [3.667, 6.087, 7.7], [10.252, 8.343, 5.92], [7.912, 2.169, 7.694], [0.241, 3.894, 8.822], [0.083, 9.379, 11.758], [9.054, 1.942, 13.574], [0.986, 3.529, 7.449], [6.335, 0.138, 7.455], [6.51, 5.588, 11.764], [1.838, 4.831, 12.388], [3.45, 8.221, 9.224], [4.907, 9.695, 5.564], [1.712, 2.226, 10.843], [9.073, 8.654, 8.42], [10.36, 6.615, 12.683], [10.203, 7.708, 13.854], [7.064, 7.28, 18.186], [9.938, 4.525, 11.172], [6.939, 3.541, 13.369], [1.651, 9.016, 12.051], [6.873, 5.939, 10.226], [10.112, 2.863, 14.367], [9.74, 9.083, 13.114], [9.509, 4.711, 9.64], [6.342, 1.71, 7.811], [2.511, 9.424, 8.634], [1.383, 8.343, 6.124], [2.48, 10.427, 14.055], [2.467, 2.821, 7.571], [5.47, 8.047, 7.504], [5.261, 2.635, 6.994], [5.138, 3.308, 11.387], [9.355, 0.16, 6.76], [1.267, 4.969, 6.775], [10.402, 2.577, 6.685], [9.43, 6.233, 9.16], [3.481, 10.419, 5.975], [10.253, 1.352, 8.935], [1.806, 10.373, 9.683], [5.48, 6.281, 9.452], [2.72, 5.62, 6.454], [7.503, 2.007, 13.174], [7.792, 4.634, 9.678], [5.819, 1.698, 9.394], [3.938, 2.268, 14.555], [0.272, 5.08, 12.446], [7.583, 8.795, 6.175], [6.082, 9.27, 6.64], [5.709, 1.774, 11.0], [2.314, 8.832, 13.502], [9.068, 7.689, 9.669], [2.229, 6.995, 5.69], [10.392, 0.408, 11.336], [9.071, 9.065, 6.831], [2.196, 9.582, 5.405], [4.764, 9.912, 15.708], [1.453, 8.596, 7.73], [3.56, 4.339, 5.787], [7.618, 7.394, 10.326], [3.37, 10.364, 7.616], [10.136, 8.349, 10.628], [4.518, 7.212, 8.513], [3.714, 2.834, 6.474], [1.155, 2.224, 14.207], [10.166, 4.325, 13.746], [1.589, 0.878, 15.081], [5.818, 4.348, 12.504], [7.217, 1.624, 11.616], [0.82, 1.089, 10.168], [3.807, 8.296, 13.546], [3.457, 1.497, 5.544], [0.249, 9.813, 22.568], [3.753, 2.039, 22.776], [3.639, 3.404, 18.605], [9.458, 0.727, 20.861], [3.742, 0.541, 18.86], [7.252, 0.567, 24.157], [5.234, 3.464, 20.826], [7.248, 9.812, 22.57], [1.984, 5.923, 21.165], [0.676, 7.63, 19.348], [5.551, 8.466, 20.994], [5.5, 6.973, 24.588], [7.432, 0.495, 20.7], [3.751, 0.565, 24.156], [3.528, 9.831, 17.228], [7.266, 7.586, 20.144], [3.213, 4.591, 20.431], [2.0, 8.404, 23.053], [9.001, 3.157, 23.072], [8.999, 4.531, 24.542], [2.002, 1.717, 24.592], [7.144, 4.358, 20.234], [5.501, 8.403, 23.052], [0.099, 6.171, 20.615], [0.213, 9.509, 20.405], [4.752, 0.514, 14.077], [9.972, 10.182, 17.218], [5.075, 2.092, 19.234], [4.02, 9.638, 20.404], [7.25, 5.823, 24.167], [3.75, 5.824, 24.167], [3.549, 7.266, 16.533], [9.0, 6.972, 24.588], [5.499, 9.778, 24.52], [8.531, 5.874, 20.256], [1.998, 4.531, 24.541], [5.502, 3.155, 23.073], [8.97, 3.322, 20.972], [2.537, 1.099, 16.391], [9.257, 8.358, 17.246], [0.25, 5.823, 24.166], [0.422, 0.372, 18.938], [3.748, 4.563, 22.588], [0.251, 0.567, 24.156], [5.891, 5.981, 20.16], [5.277, 2.082, 17.118], [5.365, 0.698, 20.753], [0.249, 4.565, 22.586], [5.5, 4.532, 24.541], [7.251, 4.565, 22.586], [2.082, 9.144, 20.938], [0.251, 2.042, 22.777], [9.003, 9.776, 24.521], [1.999, 6.973, 24.586], [1.236, 7.999, 14.423], [3.751, 7.287, 22.771], [0.249, 7.286, 22.769], [9.001, 8.402, 23.053], [9.084, 7.239, 14.888], [6.553, 4.24, 18.321], [2.002, 3.156, 23.073], [9.001, 1.715, 24.594], [7.25, 7.286, 22.77], [7.252, 2.041, 22.778], [6.435, 6.619, 15.817], [7.554, 9.528, 19.54], [10.492, 2.378, 20.114], [5.503, 1.716, 24.595], [2.002, 9.778, 24.521], [4.311, 4.664, 16.144], [3.147, 5.935, 18.839], [3.746, 9.812, 22.568], [3.685, 3.023, 16.56], [9.22, 8.192, 20.988], [1.679, 9.031, 17.248], [6.638, 1.057, 14.148], [2.098, 7.193, 17.803], [8.183, 6.946, 16.573], [5.234, 6.06, 17.936], [0.478, 4.698, 19.24], [1.736, 3.572, 16.757], [7.138, 2.054, 19.401], [4.548, 6.569, 14.684], [1.894, 3.053, 20.868], [2.917, 3.053, 12.429], [0.221, 0.184, 15.466], [9.659, 3.077, 15.899], [4.554, 4.846, 13.335], [3.944, 8.498, 18.724], [4.693, 0.911, 11.962], [9.713, 2.812, 18.339], [7.725, 2.586, 17.177], [0.142, 4.295, 17.352], [8.336, 0.612, 17.078], [8.889, 5.29, 17.046], [0.908, 6.092, 16.935]]}, "structure_after_r2SCAN": {"cell_angstrom": [10.5, 10.5, 30.0], "elements": "Si O O O O Si O Si O O O O O O O O Si O O O O Si Si O Si Si Si Si O O O O O O O O O Si O O O Si Si O O O Si O Si Si Si Si O O Si O O O O O O O Si Si O O Si Si O Si O O O O O O O Hf O O O O O O Hf Hf Hf Hf Hf Hf Hf O O Hf Hf Hf Hf Hf Hf Hf Hf Hf Hf O O O O O Hf O O O Hf O O Hf O O O O O O O O O O O O O Hf O O Hf O O O O O Hf O O O O O Nb O O O Nb Nb Dy O O O Dy O Dy O O O O O O Dy Nb O O O", "tags": "000001100110010111111111100010001000000110111110011101001001010011111110221112121112121112222121111112212212211121221112221222122211222211122112111111111111111111111111", "positions_angstrom": [[9.438, 1.567, 7.541], [3.667, 6.087, 7.7], [10.252, 8.343, 5.92], [7.912, 2.169, 7.694], [0.241, 3.894, 8.822], [0.055, 9.316, 11.773], [8.994, 1.81, 13.561], [0.986, 3.529, 7.449], [6.335, 0.138, 7.455], [6.487, 5.492, 11.748], [1.79, 4.719, 12.405], [3.45, 8.221, 9.224], [4.907, 9.695, 5.564], [1.674, 2.174, 10.883], [9.073, 8.654, 8.42], [10.308, 6.5, 12.689], [10.186, 7.595, 13.858], [7.022, 7.003, 18.208], [9.893, 4.451, 11.157], [6.888, 3.427, 13.367], [1.622, 8.932, 12.038], [6.847, 5.898, 10.218], [10.06, 2.719, 14.352], [9.732, 8.985, 13.135], [9.495, 4.702, 9.624], [6.342, 1.71, 7.811], [2.511, 9.424, 8.634], [1.383, 8.343, 6.124], [2.432, 10.303, 14.051], [2.467, 2.821, 7.571], [5.47, 8.047, 7.504], [5.261, 2.635, 6.994], [5.096, 3.218, 11.398], [9.355, 0.16, 6.76], [1.267, 4.969, 6.775], [10.402, 2.577, 6.685], [9.43, 6.233, 9.16], [3.481, 10.419, 5.975], [10.253, 1.352, 8.935], [1.792, 10.353, 9.688], [5.455, 6.268, 9.46], [2.72, 5.62, 6.454], [7.44, 1.89, 13.17], [7.779, 4.623, 9.639], [5.797, 1.678, 9.385], [3.89, 2.084, 14.567], [0.223, 4.966, 12.448], [7.583, 8.795, 6.175], [6.082, 9.27, 6.64], [5.664, 1.688, 10.991], [2.294, 8.719, 13.479], [9.03, 7.677, 9.663], [2.229, 6.995, 5.69], [10.363, 0.344, 11.34], [9.071, 9.065, 6.831], [2.196, 9.582, 5.405], [4.7, 9.757, 15.707], [1.453, 8.596, 7.73], [3.56, 4.339, 5.787], [7.588, 7.357, 10.327], [3.37, 10.364, 7.616], [10.088, 8.302, 10.648], [4.518, 7.212, 8.513], [3.714, 2.834, 6.474], [1.1, 2.074, 14.209], [10.118, 4.185, 13.738], [1.522, 0.726, 15.081], [5.786, 4.259, 12.5], [7.168, 1.527, 11.607], [0.79, 1.048, 10.183], [3.803, 8.216, 13.531], [3.457, 1.497, 5.544], [0.154, 9.535, 22.577], [3.658, 1.761, 22.786], [3.595, 3.199, 18.611], [9.368, 0.464, 20.877], [3.659, 0.316, 18.872], [7.157, 0.289, 24.166], [5.166, 3.2, 20.845], [7.153, 9.535, 22.579], [1.894, 5.639, 21.203], [0.617, 7.358, 19.39], [5.434, 8.19, 21.001], [5.405, 6.696, 24.597], [7.344, 0.25, 20.721], [3.656, 0.288, 24.165], [3.457, 9.645, 17.229], [7.176, 7.325, 20.164], [3.138, 4.345, 20.441], [1.905, 8.126, 23.062], [8.906, 2.88, 23.082], [8.904, 4.254, 24.551], [1.906, 1.439, 24.601], [7.077, 4.093, 20.243], [5.406, 8.126, 23.062], [0.02, 5.882, 20.631], [0.12, 9.242, 20.422], [4.704, 0.327, 14.054], [9.944, 9.96, 17.219], [4.995, 1.846, 19.244], [3.935, 9.394, 20.415], [7.154, 5.546, 24.176], [3.655, 5.546, 24.176], [3.486, 7.047, 16.542], [8.904, 6.695, 24.597], [5.404, 9.5, 24.529], [8.447, 5.614, 20.304], [1.903, 4.254, 24.55], [5.406, 2.878, 23.082], [8.887, 3.042, 20.975], [2.463, 0.918, 16.402], [9.213, 8.143, 17.34], [0.155, 5.545, 24.175], [0.34, 0.13, 18.963], [3.653, 4.286, 22.596], [0.156, 0.289, 24.165], [5.812, 5.713, 20.166], [5.22, 1.874, 17.135], [5.283, 0.446, 20.77], [0.154, 4.287, 22.595], [5.405, 4.254, 24.55], [7.156, 4.288, 22.596], [1.996, 8.898, 20.941], [0.156, 1.764, 22.786], [8.908, 9.498, 24.53], [1.904, 6.695, 24.595], [1.238, 7.862, 14.397], [3.655, 7.009, 22.78], [0.154, 7.009, 22.778], [8.906, 8.125, 23.062], [9.099, 7.131, 14.932], [6.541, 4.013, 18.315], [1.907, 2.878, 23.082], [8.906, 1.438, 24.604], [7.155, 7.009, 22.779], [7.157, 1.764, 22.787], [6.4, 6.475, 15.807], [7.428, 9.272, 19.576], [10.411, 2.114, 20.106], [5.408, 1.438, 24.604], [1.906, 9.501, 24.53], [4.285, 4.468, 16.142], [3.108, 5.739, 18.891], [3.65, 9.534, 22.577], [3.644, 2.827, 16.543], [9.126, 7.94, 20.999], [1.619, 8.824, 17.268], [6.579, 0.925, 14.138], [2.059, 6.99, 17.852], [8.148, 6.766, 16.584], [5.194, 5.781, 17.937], [0.418, 4.434, 19.25], [1.697, 3.382, 16.727], [7.056, 1.793, 19.39], [4.514, 6.464, 14.702], [1.809, 2.788, 20.874], [2.902, 2.959, 12.461], [0.165, 0.009, 15.464], [9.608, 2.899, 15.89], [4.523, 4.745, 13.341], [3.848, 8.289, 18.715], [4.651, 0.807, 11.939], [9.647, 2.585, 18.331], [7.66, 2.337, 17.173], [0.084, 4.079, 17.347], [8.3, 0.371, 17.104], [8.876, 5.105, 17.031], [0.886, 5.869, 16.981]]}, "notes_on_the_results": {"known_limit": "Where our DFT code holds a lanthanide's 4f shell in the core, it uses pslibrary's PAW files with an added f projector. That projector was set by agreement with VASP, so a repeat in VASP isn't wholly independent. "}, "run_times": ["melt and quench of 2 cells with the learned potential PET-MAD, 64 runs (168 atoms): 1,987 to 5,715 s each on 4 vCPUs (AMD EPYC, Intel Xeon).", "r²SCAN relaxation in our DFT code, 127 runs (168 atoms): 121 to 622 s each on 16 vCPUs (AMD EPYC, Intel Xeon).", "HSE06 single point in our DFT code, 4 runs (168 atoms): 424 to 1,151 s each on 16 vCPUs (AMD EPYC, Intel Xeon)."]}